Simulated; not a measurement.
{"formula": "Ba2BN2F", "space_group": "Pnma", "property": "point defect", "of": {"defect": "N on F's site"}, "method": {"name": "r²SCAN supercell at one k-point, searched from several starting structures in PBEsol, relaxed in VASP, given its energies by single points in our DFT code, corrected for its size, and set against HSE06's band edges", "program": "VASP 6.6.1 for the supercells' structures, with our DFT code for their energies, our DFT code for the band edges and the permittivity, and pydefect 0.10.1 for the correction", "known_error": "This sort of defect wasn't checked systematically, but donors' levels deeper than 0.1 eV were 0.4 eV from measured ones on average, and anion vacancies' 0.6 eV; formation energies were 0.5 eV off for Schottky and Frenkel pairs, nearly all in halides, and a like calculation of neutral oxygen vacancies was 0.8 eV off. All those tests but the oxygen vacancies' had VASP's energies for the supercells, and not our DFT code's. The cells weren't relaxed again in our DFT code, which would usually change the energies only slightly. A capture's relaxation and emission peak are more sensitive to that."}, "notes": ["Charges from +2 to −2 were calculated, in a supercell of 72 atoms whose images lie 10.5 Å apart. There, at one mean-value k-point, away from Γ, VASP relaxed 19 defect structures with PBEsol, and then, with r²SCAN, the best at each charge that the defect held. A relaxation stops, often at its first step in the second functional, once it is predicted to gain under 4 meV more in the first or 8 meV in the second, and that gain is counted. One that runs out of steps may have up to 50 meV left. The size correction (after Kumagai and Oba) uses a static permittivity of 12.8 to 13.0 by axis.", "Each charge's spin was chosen at a k-point that splits degenerate levels, and in PBEsol unless another came close there, so a higher one may be the true one. Only the nearest neighbours are listed, so longer bonds may be left out. HSE06 often makes so wide a gap too narrow, by a few tenths of an eV or, in the widest, by over 2 eV, so levels may lie further from one edge or both than is given, and one just inside the true gap may be missed. The edges' error also passes into the formation energies of charged states, and of those with a shallow or localised carrier.", "The remaining notes are on the crystal's structure and ground state.", "The gap in r²SCAN is typically 20 to 30% too narrow, by our tests."], "values": {"host_band_gap_eV": 3.69, "stable_charges": [0, -1, -2], "transition_levels": [{"charges": "0/-1", "above_valence_band_eV": 1.03, "below_conduction_band_eV": 2.66}, {"charges": "-1/-2", "above_valence_band_eV": 2.17, "below_conduction_band_eV": 1.52}], "formation_energy_with_fermi_level_at_valence_band_top_eV": {"0": null, "-1": 4.34, "-2": 6.51}, "formation_energy_with_fermi_level_in_mid_gap_eV": 2.5, "growth_for_these_energies": {"favours_the_defect": "most", "chemical_potentials_from_elements_at_0_K_eV": {"N": -1.03, "F": -6.09}, "in_equilibrium_with": ["N₂ gas at 1000 K and 1 bar", "solid Ba₈B₅N₁₀F from the Materials Project", "solid Ba₁₂N₇ from our own calculations"]}, "opposite_growth": {"chemical_potentials_from_elements_at_0_K_eV": {"N": -2.48, "F": -6.28}, "in_equilibrium_with": ["elemental Ba", "solid BaF₂ from the Materials Project", "solid BaB₆ from the Materials Project"], "adds_to_formation_energy_eV": 1.26}, "unpaired_electrons": {"0": null, "-1": 1, "-2": 0}, "capture_of_a_carrier": {"charge_before": -2, "captures": "hole", "zero_phonon_line_eV": 2.17, "relaxation_energy_eV": 0.77, "mean_phonon_energy_meV": 34, "huang_rhys_factor": 22.9, "classical_barrier_to_nonradiative_capture_eV": 0.64, "emission_peak_if_radiative_eV": 1.4, "emission_width_at_300_K_eV": 0.5}}, "structure": {"cell": {"a": 10.607, "b": 4.192, "c": 10.536}, "sites": [["Ba", "4c", 0.0287, 0.25, 0.1654], ["Ba", "4c", 0.1777, 0.25, 0.5144], ["B", "4c", 0.2226, 0.25, 0.8299], ["N", "4c", 0.1422, 0.25, 0.9293], ["N", "4c", 0.3111, 0.25, 0.7397], ["F", "4c", 0.4495, 0.25, 0.0949]], "relaxed_in": "r²SCAN", "starting_structure": "a guess, made by putting other elements into another crystal's structure, and relaxing or resizing it with learned potentials"}, "ground_state": {"method": "r²SCAN", "program": "our DFT code", "energy_above_hull_meV_per_atom": 0, "magnetic_order": "none"}, "notes_on_the_results": {"notes": ["Aligned by the mean electrostatic potential, HSE06's valence-band top lies 0.48 eV below r²SCAN's, and its conduction-band bottom 0.32 eV above r²SCAN's, whose gap is 2.89 eV with the supercell's settings. Unless it is said below, a deep level stays put while those edges move, so its depth changes by that edge's shift.", "The formation energies and levels are from single points in our DFT code with r²SCAN, at the same k-point, on the structures that VASP relaxed: the perfect cell's and the defect's at charges of 0, −1 and −2. The elements' energies are our DFT code's too, as the chemical potentials are. The structures, the spins, the orbitals that decide which states count and the relaxation that follows a capture are VASP's. So are r²SCAN's own gap and band edges above, and the energy by which the perfect crystal traps a carrier, which therefore compares only roughly with the energies here. Any other structure's energy is VASP's, plus the two codes' difference at the nearest of those charges.", "At a charge of −2, it has 4 Ba at 2.48 to 2.54 Å and 2 F at 3.26 Å, where F had 4 Ba at 2.63 to 2.68 Å and 2 F at 3.09 Å. At a charge of −1, with one unpaired electron and 80% of the atoms' spin on one N, it has 4 Ba at 2.44 to 2.70 Å and 2 F at 3.17 to 3.25 Å, where F had 4 Ba at 2.63 to 2.68 Å and 2 F at 3.09 Å. At a charge of 0, with two unpaired electrons and 83% of the atoms' spin on one N, it has 4 Ba at 2.67 to 2.76 Å and 2 F at 3.11 Å, where F had 4 Ba at 2.63 to 2.68 Å and 2 F at 3.09 Å.", "At a charge of −2 the defect can capture a hole from the valence-band top, which frees 2.17 eV. The atoms then move, by 3.0 amu^½ Å in mass-weighted distance, and give 0.77 eV to phonons, so the emission peaks at 1.40 eV. Of that relaxation, 0.35 eV is the correction for the cell's size, mostly for the ions' polarisation beyond it. The motion and its forces are only those within the cell. By the forces that set off that motion, the phonons' mean energy is 34 meV, and so the Huang–Rhys factor is 23. That makes the band 0.38 eV wide at half its height in the cold, and 0.50 eV at 300 K. The two states' parabolas cross 0.64 eV up, which is the classical barrier to capture without light. Any error in HSE06's gap passes into these energies. Stiff modes rule the phonons' mean energy, so the Huang–Rhys factor is a lower bound. The hole is taken from its band's edge, though by this method it first traps itself in this crystal, by 0.30 eV, which would lower the zero-phonon line by as much. In our tests in GaN, this method's emission peaks were 0.15 to 0.9 eV too low.", "F₂ and N₂ are taken as no richer than at 1000 K and 1 bar, and all else is at 0 K. With the Fermi level near enough to the conduction-band bottom its energy is below zero, so it would form until it had pushed the Fermi level back.", "With two or more holes, this defect may have a lower structure than the search found, since the atoms around it can then bond or move in more ways than were tried. So the values that this is likeliest to change aren't given, and the others are for the structures that were found."]}, "run_times": {"this_property": ["Our DFT code, r²SCAN single point (24 atoms, 24 k-points): 17 s on 4 vCPUs (AMD EPYC).", "Our DFT code, HSE06 single point with band energies (24 atoms, 32 k-points, bands at 1 k-point): 1.7 min on 32 vCPUs (AMD EPYC).", "Our DFT code, r²SCAN single point with band energies (24 atoms, 63 k-points, bands at 4 k-points): 26 s on 4 vCPUs (AMD EPYC).", "Our DFT code, r²SCAN DFPT Γ-point phonons, permittivity and Born charges with their ground state (24 atoms, 32 k-points, further k-points of its own for the field's response): 66 s on 16 vCPUs (AMD EPYC).", "pydefect, finite-size charge corrections, 20 runs: 2 to 3 s each on 4 vCPUs (AMD EPYC), summing to 46 s.", "Our DFT code, r²SCAN single point, 4 runs (72 atoms, 1 k-point): from 37 s (charged cell) to 2.5 min (spin-polarised, charged cell) on 4 vCPUs (Intel Xeon), summing to 6.8 min.", "Its runs, timed or not, include those on the perfect crystal, and any on an element, but not those behind its hull of competing phases."]}}